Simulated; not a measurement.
{"formula": "La2Ag3Zn4Ga", "space_group": "P-4m2", "property": "relaxed structure and formation energy", "method": {"name": "r²SCAN", "program": "dft", "known_error": "On alloys and other crystals with few anions or none in our tests, it missed measured formation enthalpies by 0.05 eV per atom and volumes by 1.5% on average. Its competing phases and elements may have used any of our builds. Put on one zero, their energies agreed within 0.13 meV per atom in nine of ten, but about one magnetic run in fifty ended in another state."}, "notes": ["A learned potential took the relaxation's first steps, and DFT finished it. No distortion of lower symmetry was looked for, except any that an order of spins or orbitals brings, so the crystal may be unstable against one.", "The hull is built from a list of measured and predicted phases of these elements, in the same method. Most of those were relaxed by a learned potential and then loosely by DFT, which in a few left the potential's cell as it was.", "In our tests the cohesive energies of 22 transition metals missed by 0.4 eV per atom on average, and a compound carries its elements' errors in proportion.", "The states at the Fermi level are averaged over about 0.1 eV.", "A label such as Ag1 counts that element's sites, in the structure's order.", "The formation energy is relative to double hcp La, fcc Ag, hcp Zn and α-Ga.", "Our list of phases has no other structure of this formula, so none was compared."], "structure": {"cell": {"a": 4.387, "c": 10.759}, "sites": [["La", "2g", 0, 0.5, 0.2444], ["Ag", "1a", 0, 0, 0], ["Ag", "2g", 0, 0.5, 0.6319], ["Zn", "1c", 0.5, 0.5, 0.5], ["Zn", "1d", 0, 0, 0.5], ["Zn", "2g", 0, 0.5, 0.8705], ["Ga", "1b", 0.5, 0.5, 0]], "relaxed_in": "r²SCAN", "before_relaxation": {"source": "a calculated one from the Alexandria database", "space_group": "P-4m2", "cell": {"a": 4.386, "c": 11.045}, "sites": [["La", "2g", 0, 0.5, 0.2433], ["Ag", "1a", 0, 0, 0], ["Ag", "2g", 0, 0.5, 0.6353], ["Zn", "1c", 0.5, 0.5, 0.5], ["Zn", "1d", 0, 0, 0.5], ["Zn", "2g", 0, 0.5, 0.869], ["Ga", "1b", 0.5, 0.5, 0]]}}, "values": {"formation_energy_eV_per_atom": -0.313, "energy_above_hull_meV_per_atom": 71, "cohesive_energy_eV_per_atom": 2.83, "band_gap_eV": 0.0, "states_at_fermi_level_per_eV_per_atom": 0.68, "unenhanced_sommerfeld_coefficient_mJ_per_K2_per_mol_of_atoms": 1.61, "density_g_per_cm3": 7.48, "volume_Å3_per_atom": 20.71, "magnetic_order": "none", "dimensions_of_bonding": 3, "is_polar": false, "nearest_neighbours_Å": {"Ag–Zn": 2.57, "Zn–Ga": 2.6, "La–Zn": 3.34}, "neighbours": {"La": "8 Zn (4 at 3.34 and 4 at 3.52 Å), 6 Ag (4 at 3.38 and 2 at 3.42 Å) and 2 Ga at 3.42 Å", "Ag1": "4 Zn at 2.60 Å, 4 Ga at 3.10 Å and 4 La at 3.42 Å [distorted cuboctahedron]", "Ag2": "5 Zn (1 at 2.57 and 4 at 2.61 Å) and 4 La at 3.38 Å", "Zn1 and Zn2": "4 Ag at 2.61 Å, 4 Zn at 3.10 Å and 4 La at 3.52 Å [distorted cuboctahedron]", "Zn3": "3 Ag (1 at 2.57 and 2 at 2.60 Å), 2 Ga at 2.60 Å and 4 La at 3.34 Å", "Ga": "4 Zn at 2.60 Å, 4 Ag at 3.10 Å and 4 La at 3.42 Å [distorted cuboctahedron]"}, "lowest_mixture_of_other_formulas": [{"formula": "LaZn3Ga", "space_group": "I4mm", "share_of_atoms": 0.5, "formation_energy_eV_per_atom": -0.495, "structure_is_from": "Alexandria"}, {"formula": "La14Ag51", "space_group": "P-6", "share_of_atoms": 0.374, "formation_energy_eV_per_atom": -0.253, "structure_is_from": "the Materials Project"}, {"formula": "LaZn4", "space_group": "Cmcm", "share_of_atoms": 0.065, "formation_energy_eV_per_atom": -0.372, "structure_is_from": "the Materials Project"}, {"formula": "La2Ag2Zn15", "space_group": "R-3m", "share_of_atoms": 0.061, "formation_energy_eV_per_atom": -0.282, "structure_is_from": "Alexandria"}], "energy_above_that_mixture_meV_per_atom": 71}, "notes_on_the_results": {"notes": ["No lower state came from starting with parallel or opposed spins."]}, "run_times": {"relaxation_and_ground_state": ["The learned potential PET-MAD, first guess at the structure, which DFT may not use (10 atoms): 16 s on 4 vCPUs (AMD EPYC).", "r²SCAN single point, 8 runs (10 atoms): from 13 s (192 k-points, light settings) to 35 s (192 k-points, spin-polarised, light settings) on 4 vCPUs, summing to 3.2 min.", "r²SCAN single point, 4 runs (20 atoms, spin-polarised, light settings): from 20 s to 24 s (both of those: 96 k-points) on 16 vCPUs (AMD EPYC), summing to 87 s.", "r²SCAN relaxation (10 atoms, 196 k-points, 6 steps): 17 s on 16 vCPUs (AMD EPYC).", "r²SCAN single point with band energies (10 atoms, 256 k-points, bands at 121 k-points): 14 s on 16 vCPUs (AMD EPYC).", "Together these used 45 vCPU-minutes."]}}